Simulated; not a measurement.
{"formula": "TaS2", "space_group": "P6_3/mmc", "property": "Raman spectrum", "method": {"name": "harmonic modes at Γ, from force constants by displacements in r²SCAN+rVV10", "program": "The DFT code, with our own scripts for the modes and their symmetries", "known_error": "In our tests on 8 metals, half of 23 measured Raman lines were met within 2.1%, but three were 13 to 15% off."}, "notes": ["Only a few kinds of bond are examined in naming a mode's motion, so it may also stretch others.", "The lines' areas aren't calculated.", "The magnetic order has less symmetry than the atoms, and the modes are averaged over its domains, so any splitting that it causes is left out.", "Scattering by magnons is left out.", "The k-points can move a metal's low modes far: in our tests a denser mesh raised one by half in one metal, and made a large imaginary one real in another.", "Wavevectors q are in the reciprocal axes of the conventional cell.", "The values leave out spin–orbit coupling.", "The remaining notes are on the crystal's structure and ground state.", "r²SCAN+rVV10 can give a metal moments that are too large, or that the real one lacks, and can choose the wrong order."], "caution": "Some of these results are doubtful; see the notes after them.", "structure": {"cell": {"a": 3.344, "c": 23.96}, "sites": [["Ta", "2a", 0, 0, 0], ["Ta", "2b", 0, 0, 0.25], ["S", "4f", "1/3", "2/3", 0.0637], ["S", "4f", "1/3", "2/3", 0.6854]], "relaxed_in": "r²SCAN+rVV10", "starting_structure": "a calculated one from the Materials Cloud three-dimensional crystals database, as copied in the data set Massive Atomic Diversity"}, "values": {"lines_allowed_by_symmetry": 7, "strongest_line_cm-1": null, "strongest_line_percent_of_area": null, "strongest_line_efficiency_1e-9_per_cm_per_sr": null, "total_efficiency_1e-9_per_cm_per_sr": null, "lines": [{"frequency_cm-1": 19, "symmetry": "E2g", "kinetic_energy_and_motion": "Ta 74%, S 26%"}, {"frequency_cm-1": 235, "symmetry": "E1g", "kinetic_energy_and_motion": "S 100%"}, {"frequency_cm-1": 272, "symmetry": "E2g", "kinetic_energy_and_motion": "S 100%"}, {"frequency_cm-1": 272, "symmetry": "E1g", "kinetic_energy_and_motion": "S 100%"}, {"frequency_cm-1": 302, "symmetry": "E2g", "kinetic_energy_and_motion": "S 74%, Ta 26%; stretches Ta–S"}, {"frequency_cm-1": 380, "symmetry": "A1g", "kinetic_energy_and_motion": "S 100%; stretches Ta–S"}, {"frequency_cm-1": 395, "symmetry": "A1g", "kinetic_energy_and_motion": "S 100%; stretches Ta–S"}], "optical_modes_by_where_symmetry_allows_them": {"Raman": "2A1g + 2E1g + 3E2g", "infrared": "3A2u + 3E1u", "neither Raman nor infrared": "3B1g + 3B2u + 3E2u"}}, "ground_state": {"method": "r²SCAN+rVV10", "program": "dft", "energy_above_hull_meV_per_atom": 0, "magnetic_order": "antiferromagnetic", "kind_of_order_is_decided_in_this_method": false}, "notes_on_the_results": {"notes": ["In r²SCAN+rVV10 the crystal has no gap, so any laser would be in resonance.", "The lowest frequency is too near zero to tell whether the crystal would distort, since for such a vibration a real one under 20 cm⁻¹ can't be told from an imaginary one.", "Its harmonic spectrum, by frozen waves in a larger cell than the primitive one, has a mode of 61i cm⁻¹ at q = (1/4, 0, 1/2), so the crystal may distort at 0 K, and all of this is for the undistorted structure. r²SCAN can invent an imaginary mode in a magnetic metal: in our test it gave a stable ferromagnet (hcp Co) a large one, in two programs.", "The remaining notes are on the crystal's structure and ground state.", "The magnetic order is undecided, since the states that were compared may fill their orbitals differently."]}, "run_times": {"this_property": ["r²SCAN+rVV10 finite-difference Γ-point phonons with their ground state (48 atoms, 120 k-points, spin-polarised): 10 h on 16 vCPUs (AMD EPYC)."]}}